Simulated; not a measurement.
{"formula": "Zn2P2O7", "space_group": "C2/m", "property": "point defect", "of": {"defect": "interstitial Li"}, "method": {"name": "r²SCAN supercell at one k-point, searched from several starting structures in PBEsol, corrected for its size, and set against HSE06's band edges", "program": "VASP 6.6.1, with our DFT code for the band edges and the permittivity, and pydefect 0.10.1 for the correction", "known_error": "This sort of defect wasn't checked systematically, but donors' levels deeper than 0.1 eV were 0.4 eV from measured ones on average, and anion vacancies' 0.6 eV; formation energies were 0.5 eV off for Schottky and Frenkel pairs, nearly all in halides, and a like calculation of neutral oxygen vacancies was 0.8 eV off."}, "notes": ["Only a few of its possible places were calculated, so a lower one may have been missed. Only the nearest neighbours are listed, so longer bonds may be left out. HSE06 often makes so wide a gap too narrow, by a few tenths of an eV or, in the widest, by over 2 eV, so levels may lie further from one edge or both than is given, and one just inside the true gap may be missed. The edges' error also passes into the formation energies of charged states, and of those with a shallow or localised carrier.", "The remaining notes are on the crystal's structure and ground state.", "A real form can lie above another if it is made at high pressure or temperature. DFT can also misrank two forms, as r²SCAN puts rutile above anatase, and hcp Co above bcc.", "The gap in r²SCAN is typically 20 to 30% too narrow, by our tests."], "caution": "Some of these results are doubtful; see the notes after them.", "values": {"host_band_gap_eV": 5.93, "stable_charges": [1, 0], "further_charges_may_be_stable": true, "transition_levels": [{"charges": "+1/0", "above_valence_band_eV": null, "below_conduction_band_eV": null}], "formation_energy_with_fermi_level_at_valence_band_top_eV": {"+1": -2.06, "0": null}, "formation_energy_with_fermi_level_in_mid_gap_eV": 0.91, "growth_for_these_energies": {"favours_the_defect": "most", "chemical_potentials_from_elements_at_0_K_eV": {"Li": -2.77}, "in_equilibrium_with": ["solid Zn₃(PO₄)₂ from the Materials Project", "solid ZnP₂ from the Materials Project", "solid LiZnPO₄ from the Materials Project"]}, "unpaired_electrons": {"+1": 0, "0": 1}}, "structure": {"cell": {"a": 6.563, "b": 8.263, "c": 4.513, "beta": 104.86}, "sites": [["Zn", "4g", 0, 0.3094, 0], ["P", "4i", 0.2157, 0, 0.4071], ["O", "2c", 0, 0, 0.5], ["O", "4i", 0.382, 0, 0.7136], ["O", "8j", 0.2224, 0.153, 0.222]], "relaxed_in": "r²SCAN", "starting_structure": "a calculated one from the Materials Project"}, "ground_state": {"method": "r²SCAN", "program": "our DFT code", "energy_above_hull_meV_per_atom": 10, "magnetic_order": "none"}, "notes_on_the_results": {"notes": ["Charges from +1 to −1 were calculated, in a supercell of 88 atoms whose images lie 9.7 Å apart. There, at one k-point, VASP relaxed five defect structures with PBEsol, and then, with r²SCAN, the best at each charge that the defect held. A relaxation stops, often at its first step in the second functional, once it is predicted to gain under 4 meV more in the first or 8 meV in the second, and that gain is counted. One that runs out of steps may have up to 50 meV left. The size correction (after Kumagai and Oba) uses a static permittivity of 8 to 27 by axis.", "Aligned by the mean electrostatic potential, HSE06's valence-band top lies 0.95 eV below r²SCAN's, and its conduction-band bottom 0.44 eV above r²SCAN's, whose gap is 4.54 eV with the supercell's settings. Unless it is said below, a deep level stays put while those edges move, so its depth changes by that edge's shift.", "It isn't known whether the defect can turn negative.", "At a charge of +1, it has 6 O at 1.98 to 2.41 Å. At a charge of 0 the defect has the localised electron. 31% of its orbital is on one P, with 50% in all on three O nearby. The P's 4 bonds to O, of 1.52 to 1.56 Å, lengthen by between 0.05 and 0.28 Å. At one O, the angle between its two bonds closes from 168° to 130°.", "The following capture's numbers are only for information, and aren't settled, since the energy of one of its two charges isn't. At a charge of 0 the defect can capture a hole from the valence-band top, which frees 5.21 eV. The atoms then move, by 6.4 amu^½ Å in mass-weighted distance, and give 3.39 eV to phonons, so the emission peaks at 1.82 eV. Of that relaxation, 0.47 eV is the correction for the cell's size, mostly for the ions' polarisation beyond it. The motion and its forces are only those within the cell. By the forces that set off that motion, the phonons' mean energy is 55 meV, and so the Huang–Rhys factor is 61. That makes the band 1.02 eV wide at half its height in the cold, and 1.15 eV at 300 K. The two states' parabolas cross 0.24 eV up, which is the classical barrier to capture without light. Any error in HSE06's gap passes into these energies.", "At a charge of 0 the electron is loosely trapped. In our tests such ones came out up to 1.1 eV deeper than in HSE06, so that charge's energy and levels aren't settled.", "These numbers aren't settled, and are only for information. With the Fermi level at the valence-band top, the formation energy came out at 3.15 eV at a charge of 0. A localised carrier's energy is from an orbital of the distorted cell without it, and moves with its band edge from r²SCAN to HSE06. Counted from the valence-band top, the runs put the level (+1/0) at 5.21 eV.", "O₂ is taken as no richer than at 1000 K and 1 bar, and all else is at 0 K. With the Fermi level less than 2.06 eV above the valence-band top its energy is below zero, so it would form until it had pushed the Fermi level back.", "The remaining notes are on the crystal's structure and ground state.", "The crystal lies 10 meV per atom above another structure of this formula, one from the Materials Project in space group Pbcm."]}, "run_times": {"this_property": ["Our DFT code, r²SCAN single point (11 atoms, 80 k-points): 6 s on 4 vCPUs (Intel Xeon).", "Our DFT code, HSE06 single point with band energies (11 atoms, 48 k-points, bands at 1 k-point): 12 s on 16 vCPUs (Intel Xeon).", "Our DFT code, r²SCAN single point with band energies (11 atoms, 192 k-points, bands at 4 k-points): 8 s on 4 vCPUs (Intel Xeon).", "Our DFT code, r²SCAN DFPT Γ-point phonons, permittivity and Born charges with their ground state (11 atoms, 80 k-points): 1.7 min on 16 vCPUs (Intel Xeon).", "pydefect, finite-size charge corrections, 9 runs: 2 to 5 s each on 4 vCPUs (Intel Xeon), summing to 23 s.", "Its runs, timed or not, include those on the perfect crystal, and any on an element, but not those behind its hull of competing phases."]}}